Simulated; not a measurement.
{"property": "migration barrier, by several methods", "host": "ZnS", "host_structure": "zinc-blende", "defect": "interstitial Hf", "charge": 4, "unpaired_electrons": 0, "definition": "The highest point of the lowest path that was found on which the guest can travel without end in at least one direction, counted from the defect's lowest form (a form is a relaxed local minimum), at a fixed charge and spin. As for diffusion in equilibrium, the path needn't pass through that form, though a guest that starts there has to get out of it first. The guest may take a host atom's site while that atom stays beside it (within 3.3 Å for the lowest form, unless the path has a lower one, and about 4.7 Å on the way, or 0.3 Å more in the larger cell). It leaves out the energy to form the defect, and any trapping at others. That path is r²SCAN's, for travel in all three dimensions. A rough first look in r²SCAN tried the charges +4, +3, +2, +1 and 0. This one was taken as the lowest of those over part of the gap. It needn't be the stable one at a given Fermi level.", "in_every_method": "The structures are r²SCAN's, in fixed supercells on the host's r²SCAN lattice, and the other methods' values are at those. A method shares the doubts of those that it builds on. There is no zero-point, thermal or spin–orbit term, and the two functionals have no added dispersion term. The values are for supercells with no spin polarisation, and a state with opposite moments on two parts of the defect can be lower. A charged cell has a uniform background, and no correction, which would nearly cancel in a barrier.", "check_against_measurements": "Only the two functionals were set against measurements of anything like this defect. The search can miss a lower form or path, which no later method would mend, and a measured barrier can include trapping or be along a harder direction.", "methods": [{"method": "r²SCAN", "program": "dft", "how": "Plane-wave PAW DFT, on the host's r²SCAN lattice, with the supercell fixed and all atoms free. Forms were relaxed from many starts and joined by climbing-image elastic bands, in r²SCAN at 420 eV, in 64 sites with 2×2×2 k-points. The search then went on from its low forms and hops in 216 sites with one mean-value k-point. In all it took 111 relaxations and 49 bands in r²SCAN. r²SCAN's barrier is from single points on the deciding structures, at 520 eV with 2×2×2 k-points. Those runs were made earlier, and aren't among the times below.", "known_error": "It missed 10 loosely measured barriers of interstitials, most in nitrides, by 0.43 eV on average (at worst 1.15 too low).", "doubts": ["Some of these results are doubtful; see the notes after them."], "barrier_eV": 0.89, "notes_on_the_results": {"doubts": ["In r²SCAN a form with the displaced host atom further from the guest, or the host further rearranged, lies up to 0.3 eV below the lowest compact form. It isn't the zero here, so the barrier may be too low by that much, or the defect may break up before it travels."]}}, {"method": "HSE06", "program": "dft", "how": "r²SCAN's value, plus the change from r²SCAN to HSE06 in self-consistent single points, in 64 sites at 520 eV with 2×2×2 k-points.", "known_error": "With its own structures it did about as well as r²SCAN on those.", "barrier_eV": 0.87}, {"method": "RPA+ on r²SCAN's orbitals", "program": "dft", "how": "r²SCAN's value, plus the change from r²SCAN to exact exchange with random-phase correlation and a local short-range correction, evaluated once on r²SCAN's orbitals. That is for the whole cell of 64 sites at 500 eV, without the cores' correlation, at the one k-point (½, ½, 0).", "known_error": "It wasn't checked on this sort of defect, and was no nearer than r²SCAN to other guests' measured barriers. Another k-point moved its change by up to 0.24 eV in a test with a small gap, and by 0.03 or less in four others.", "barrier_eV": 0.82, "each_run_with_its_scf": ["11.6 minutes on 32 vCPUs, with 19 GiB", "17.6 minutes on 32 vCPUs, with 19 GiB"]}, {"method": "RPA+ on HSE06's orbitals", "program": "dft", "how": "HSE06's value, plus the change from HSE06 to exact exchange with random-phase correlation and a local short-range correction, evaluated once on HSE06's orbitals. That is for the whole cell of 64 sites at 500 eV, without the cores' correlation, at the one k-point (½, ½, 0).", "known_error": "It wasn't checked on this sort of defect, and was no nearer than r²SCAN to other guests' measured barriers. Other k-points moved its change by up to 0.05 eV in five hops in Si and Ge.", "barrier_eV": 0.83, "each_run_with_its_scf": ["21.1 minutes on 32 vCPUs, with 24 GiB", "23.6 minutes on 32 vCPUs, with 24 GiB"]}, {"method": "CCSD(T) embedded in RPA+", "program": "dft", "how": "The value in RPA+ on HSE06's orbitals, plus the change when coupled cluster with singles, doubles and perturbative triples replaces it for 54 electrons on and around 1 Hf and 4 S, in the same cell and at the same k-point. It keeps about 8 to 11 virtual natural orbitals for each occupied one, with an MP2 correction for more. The rest of the crystal stays in RPA+.", "known_error": "It wasn't checked on this sort of defect, and was no nearer than r²SCAN to other guests' measured barriers. A larger region or more virtual orbitals moved it by up to 0.03 eV in five simple closed-shell hops.", "barrier_eV": 0.86, "each_run_with_its_scf_and_rpa": ["43.8 minutes on 32 vCPUs, with 40 GiB", "40.4 minutes on 32 vCPUs, with 40 GiB"]}], "warnings_in_those_runs": {"correlation_precision": "With these settings, the correlated method runs partly below double precision."}, "structures": {"about": "r²SCAN's places in the smaller cell, in Å, of the atoms near the change, at the minimum and then at the saddle, where like atoms are paired by nearness. The saddle needn't lie beside the minimum, so the arrows needn't show a single hop, and an atom's periodic image may be nearer to the guest than the place that is shown. A star marks CCSD(T)'s region.", "unit_cell_ang": [[5.389, 0.0, 0.0], [0.0, 5.389, 0.0], [0.0, 0.0, 5.389]], "supercell_ang": [[0.0, -10.778, 0.0], [-10.778, 0.0, 0.0], [0.0, 0.0, -10.778]], "atoms": ["Hf* 0.00 0.00 0.00 → -0.71 0.56 0.71", "S* 1.43 1.28 1.42 → 1.45 1.25 1.42", "S* -1.42 1.28 -1.43 → -1.42 1.25 -1.45", "S* -1.32 -1.54 1.32 → -1.48 -1.63 1.48", "S* 1.32 -1.54 -1.32 → 1.14 -1.25 -1.15", "Zn 0.00 -2.99 0.00 → -0.04 -2.79 0.04", "Zn -2.78 2.61 0.05 → -2.83 2.66 -0.12", "Zn -0.05 2.61 2.78 → 0.12 2.66 2.83", "Zn -2.87 0.01 2.87 → -2.95 -0.11 2.94", "S -1.38 3.86 1.38 → -1.32 3.73 1.32"]}, "run_times": ["r²SCAN single point, in the DFT code, 2 runs (65 atoms): 17 to 21 s each on 16 vCPUs (AMD EPYC).", "HSE06 single point, in the DFT code, 2 runs (65 atoms): 108 to 112 s each on 16 vCPUs (AMD EPYC).", "RPA+ single point on r²SCAN's orbitals, in the DFT code, 2 runs (65 atoms): 698 to 1,058 s each on 32 vCPUs (AMD EPYC).", "RPA+ single point on HSE06's orbitals, in the DFT code, 2 runs (65 atoms): 1,269 to 1,415 s each on 32 vCPUs (AMD EPYC).", "CCSD(T) within RPA+ single point on HSE06's orbitals, in the DFT code, 2 runs (65 atoms): 2,423 to 2,628 s each on 32 vCPUs (AMD EPYC)."]}